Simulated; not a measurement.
{"series": "Ions by the loss of OH from Cu(OH)X, in the gas", "what_changes": "the ligand X", "about": "These values are gathered from the members' own records, and the series may have further members that aren't given here. A pair of members is compared in the methods that have both. The methods disagree on it if two put it in opposite orders, each by more than any stated margin, and it's otherwise too close to tell if one is within that margin. Signs are counted likewise. A percentage is null where the mean size is within the margin. Agreement between methods doesn't show that they're right.", "quantities": [{"quantity": "the threshold at 0 K of dissociative attachment, with the electron on what is lost, in eV", "methods_and_checks": ["A threshold is the least energy that an electron has to bring for the parts at rest, with no barrier or resonance calculated, and a negative one means that the step gives out energy. Single points in PySCF, in a triple-zeta basis with diffuse functions (quadruple zeta for CCSD(T)), on ωB97X-D3(BJ) structures, with a shared spin–orbit shift and, unless the value is vertical, zero-point energy. A member may never have been made. Each ion has the lowest form that any start reached. Other isomers weren't searched for, and may lie lower. Thresholds of attachment aren't checked against measurements."], "members": [{"member": "e⁻ + CuCp(OH) → CuCp + OH⁻ (X = Cp)", "note": "The double hybrid lies 0.70 eV outside the other functionals' range for this value. Either side may be wrong, as where one determinant describes a species badly.", "ωB97M-V": 1.12, "PBE0-D3(BJ)": 1.39, "r²SCAN-D4": 1.81, "B2GP-PLYP-D3(BJ)": 0.43, "CCSD(T)": 1.09}, {"member": "e⁻ + CuF(OH) → CuF + OH⁻ (X = F)", "note": "The double hybrid lies 0.63 eV outside the other functionals' range for this value. Either side may be wrong, as where one determinant describes a species badly.", "ωB97M-V": 1.09, "PBE0-D3(BJ)": 1.35, "r²SCAN-D4": 1.7, "B2GP-PLYP-D3(BJ)": 0.46, "CCSD(T)": 1.02}, {"member": "e⁻ + CuCl(OH) → CuCl + OH⁻ (X = Cl)", "note": "The double hybrid lies 0.67 eV outside the other functionals' range for this value. Either side may be wrong, as where one determinant describes a species badly.", "ωB97M-V": 0.75, "PBE0-D3(BJ)": 1.01, "r²SCAN-D4": 1.43, "B2GP-PLYP-D3(BJ)": 0.08, "CCSD(T)": 0.7}, {"member": "e⁻ + Cu(OH)2 → Cu(OH) + OH⁻ (X = OH, hydroxo)", "note": "The double hybrid lies 0.68 eV outside the other functionals' range for this value. Either side may be wrong, as where one determinant describes a species badly.", "ωB97M-V": 1.23, "PBE0-D3(BJ)": 1.49, "r²SCAN-D4": 1.83, "B2GP-PLYP-D3(BJ)": 0.55, "CCSD(T)": 1.15}, {"member": "e⁻ + Cu(OH)(Me-amd) → Cu(Me-amd) + OH⁻ (X = Me-amd, N,N'-dimethylacetamidinato)", "ωB97M-V": 1.46, "PBE0-D3(BJ)": 1.7, "r²SCAN-D4": 1.97, "B2GP-PLYP-D3(BJ)": 0.87}, {"member": "e⁻ + Cu(OH)(iPr-amd) → Cu(iPr-amd) + OH⁻ (X = iPr-amd, N,N'-diisopropylacetamidinato)", "ωB97M-V": 1.46, "PBE0-D3(BJ)": 1.7, "r²SCAN-D4": 1.97, "B2GP-PLYP-D3(BJ)": 0.87}, {"member": "e⁻ + Cu(OH)(dmap) → Cu(dmap) + OH⁻ (X = dmap, 1-dimethylamino-2-propoxo)", "ωB97M-V": 1.58, "PBE0-D3(BJ)": 1.8, "r²SCAN-D4": 2.03, "B2GP-PLYP-D3(BJ)": 1.0}], "agreement": {"margin": 0.05, "all methods": {"on_each_member's_sign": {"agree": 7, "disagree": 0}, "on_each_pair's_order": {"agree": 18, "disagree": 0, "too_close_to_tell": 3}}, "PBE0-D3(BJ) against ωB97M-V": {"on_each_member's_sign": {"agree": 7, "disagree": 0}, "on_each_pair's_order": {"agree": 19, "disagree": 0, "too_close_to_tell": 2}, "mean_difference": 0.25, "mean_absolute_difference_as_percent_of_the_mean_size": 20.1, "mean_absolute_difference_in_changes_between_members_as_percent_of_their_mean_size": 5.9}, "r²SCAN-D4 against ωB97M-V": {"on_each_member's_sign": {"agree": 7, "disagree": 0}, "on_each_pair's_order": {"agree": 18, "disagree": 0, "too_close_to_tell": 3}, "mean_difference": 0.579, "mean_absolute_difference_as_percent_of_the_mean_size": 46.6, "mean_absolute_difference_in_changes_between_members_as_percent_of_their_mean_size": 32.5}, "B2GP-PLYP-D3(BJ) against ωB97M-V": {"on_each_member's_sign": {"agree": 7, "disagree": 0}, "on_each_pair's_order": {"agree": 19, "disagree": 0, "too_close_to_tell": 2}, "mean_difference": -0.633, "mean_absolute_difference_as_percent_of_the_mean_size": 51.0, "mean_absolute_difference_in_changes_between_members_as_percent_of_their_mean_size": 16.5}, "CCSD(T) against ωB97M-V": {"on_each_member's_sign": {"agree": 4, "disagree": 0}, "on_each_pair's_order": {"agree": 5, "disagree": 0, "too_close_to_tell": 1}, "mean_difference": -0.0575, "mean_absolute_difference_as_percent_of_the_mean_size": 5.5, "mean_absolute_difference_in_changes_between_members_as_percent_of_their_mean_size": 11.6}}}, {"quantity": "the threshold at 0 K of dissociative ionisation, in eV", "methods_and_checks": ["A threshold is the least energy that an electron has to bring for the parts at rest, with no barrier or resonance calculated, and a negative one means that the step gives out energy. Single points in PySCF, in a triple-zeta basis with diffuse functions (quadruple zeta for CCSD(T)), on ωB97X-D3(BJ) structures, with a shared spin–orbit shift and, unless the value is vertical, zero-point energy. A member may never have been made. Each ion has the lowest form that any start reached. Other isomers weren't searched for, and may lie lower. The check that follows covers only the members that are marked as within it. On 16 measured thresholds of dissociative ionisation (of halomethanes, three hydrides and three carbonyls), ωB97M-V is off by a mean of 0.25 eV (2.1%), which passes the limit of 3% that was set beforehand, as do its trends."], "members": [{"member": "e⁻ + CuCp(OH) → CuCp⁺ + OH + 2 e⁻ (X = Cp)", "ωB97M-V": 10.34, "PBE0-D3(BJ)": 10.41, "r²SCAN-D4": 10.76, "B2GP-PLYP-D3(BJ)": 9.76, "CCSD(T)": 10.48}, {"member": "e⁻ + CuF(OH) → CuF⁺ + OH + 2 e⁻ (X = F)", "ωB97M-V": 13.15, "PBE0-D3(BJ)": 13.19, "r²SCAN-D4": 13.59, "B2GP-PLYP-D3(BJ)": 13.16, "CCSD(T)": 13.34}, {"member": "e⁻ + CuCl(OH) → CuCl⁺ + OH + 2 e⁻ (X = Cl)", "ωB97M-V": 12.5, "PBE0-D3(BJ)": 12.54, "r²SCAN-D4": 12.87, "B2GP-PLYP-D3(BJ)": 11.94, "CCSD(T)": 12.61}, {"member": "e⁻ + Cu(OH)2 → Cu(OH)⁺ + OH + 2 e⁻ (X = OH, hydroxo)", "ωB97M-V": 12.15, "PBE0-D3(BJ)": 12.2, "r²SCAN-D4": 12.57, "B2GP-PLYP-D3(BJ)": 11.73, "CCSD(T)": 12.31}, {"member": "e⁻ + Cu(OH)(Me-amd) → Cu(Me-amd)⁺ + OH + 2 e⁻ (X = Me-amd, N,N'-dimethylacetamidinato)", "ωB97M-V": 9.97, "PBE0-D3(BJ)": 9.98, "r²SCAN-D4": 10.24, "B2GP-PLYP-D3(BJ)": 9.54}, {"member": "e⁻ + Cu(OH)(iPr-amd) → Cu(iPr-amd)⁺ + OH + 2 e⁻ (X = iPr-amd, N,N'-diisopropylacetamidinato)", "ωB97M-V": 9.85, "PBE0-D3(BJ)": 9.83, "r²SCAN-D4": 10.08, "B2GP-PLYP-D3(BJ)": 9.41}, {"member": "e⁻ + Cu(OH)(dmap) → Cu(dmap)⁺ + OH + 2 e⁻ (X = dmap, 1-dimethylamino-2-propoxo)", "ωB97M-V": 10.33, "PBE0-D3(BJ)": 10.2, "r²SCAN-D4": 10.29, "B2GP-PLYP-D3(BJ)": 10.36}], "agreement": {"margin": 0.05, "all methods": {"on_each_member's_sign": {"agree": 7, "disagree": 0}, "on_each_pair's_order": {"agree": 19, "disagree": 1, "too_close_to_tell": 1}}, "PBE0-D3(BJ) against ωB97M-V": {"on_each_member's_sign": {"agree": 7, "disagree": 0}, "on_each_pair's_order": {"agree": 20, "disagree": 0, "too_close_to_tell": 1}, "mean_difference": 0.00857, "mean_absolute_difference_as_percent_of_the_mean_size": 0.5, "mean_absolute_difference_in_changes_between_members_as_percent_of_their_mean_size": 4.6}, "r²SCAN-D4 against ωB97M-V": {"on_each_member's_sign": {"agree": 7, "disagree": 0}, "on_each_pair's_order": {"agree": 19, "disagree": 0, "too_close_to_tell": 2}, "mean_difference": 0.301, "mean_absolute_difference_as_percent_of_the_mean_size": 2.8, "mean_absolute_difference_in_changes_between_members_as_percent_of_their_mean_size": 11.7}, "B2GP-PLYP-D3(BJ) against ωB97M-V": {"on_each_member's_sign": {"agree": 7, "disagree": 0}, "on_each_pair's_order": {"agree": 20, "disagree": 0, "too_close_to_tell": 1}, "mean_difference": -0.341, "mean_absolute_difference_as_percent_of_the_mean_size": 3.2, "mean_absolute_difference_in_changes_between_members_as_percent_of_their_mean_size": 17.8}, "CCSD(T) against ωB97M-V": {"on_each_member's_sign": {"agree": 4, "disagree": 0}, "on_each_pair's_order": {"agree": 6, "disagree": 0}, "mean_difference": 0.15, "mean_absolute_difference_as_percent_of_the_mean_size": 1.2, "mean_absolute_difference_in_changes_between_members_as_percent_of_their_mean_size": 3.0}}}, {"quantity": "the threshold at 0 K of dissociative attachment, with the electron on what remains, in eV", "methods_and_checks": ["A threshold is the least energy that an electron has to bring for the parts at rest, with no barrier or resonance calculated, and a negative one means that the step gives out energy. Single points in PySCF, in a triple-zeta basis with diffuse functions (quadruple zeta for CCSD(T)), on ωB97X-D3(BJ) structures, with a shared spin–orbit shift and, unless the value is vertical, zero-point energy. A member may never have been made. Each ion has the lowest form that any start reached. Other isomers weren't searched for, and may lie lower. Thresholds of attachment aren't checked against measurements."], "members": [{"member": "e⁻ + CuCp(OH) → CuCp⁻ + OH (X = Cp)", "note": "The double hybrid lies 0.72 eV outside the other functionals' range for this value. Either side may be wrong, as where one determinant describes a species badly. CuCp⁻ keeps 1 imaginary mode, of up to 67i cm⁻¹, which pushing the atoms that way didn't remove.", "ωB97M-V": 2.11, "PBE0-D3(BJ)": 2.1, "r²SCAN-D4": 2.36, "B2GP-PLYP-D3(BJ)": 1.37, "CCSD(T)": 2.09}, {"member": "e⁻ + CuF(OH) → CuF⁻ + OH (X = F)", "note": "The double hybrid lies 0.64 eV outside the other functionals' range for this value. Either side may be wrong, as where one determinant describes a species badly.", "ωB97M-V": 1.6, "PBE0-D3(BJ)": 1.6, "r²SCAN-D4": 1.8, "B2GP-PLYP-D3(BJ)": 0.95, "CCSD(T)": 1.58}, {"member": "e⁻ + CuCl(OH) → CuCl⁻ + OH (X = Cl)", "note": "The double hybrid lies 0.68 eV outside the other functionals' range for this value. Either side may be wrong, as where one determinant describes a species badly.", "ωB97M-V": 1.18, "PBE0-D3(BJ)": 1.2, "r²SCAN-D4": 1.48, "B2GP-PLYP-D3(BJ)": 0.5, "CCSD(T)": 1.15}, {"member": "e⁻ + Cu(OH)2 → Cu(OH)⁻ + OH (X = OH, hydroxo)", "note": "The double hybrid lies 0.70 eV outside the other functionals' range for this value. Either side may be wrong, as where one determinant describes a species badly.", "ωB97M-V": 2.05, "PBE0-D3(BJ)": 2.05, "r²SCAN-D4": 2.28, "B2GP-PLYP-D3(BJ)": 1.35, "CCSD(T)": 1.98}, {"member": "e⁻ + Cu(OH)(Me-amd) → Cu(Me-amd)⁻ (rearranged) + OH (X = Me-amd, N,N'-dimethylacetamidinato)", "note": "Cu(Me-amd)⁻ has 1 stretched or broken Cu–N bond (4.17 Å). So this value isn't comparable with an intact ion's. The double hybrid lies 0.60 eV outside the other functionals' range for this value. Either side may be wrong, as where one determinant describes a species badly.", "ωB97M-V": 2.36, "PBE0-D3(BJ)": 2.36, "r²SCAN-D4": 2.47, "B2GP-PLYP-D3(BJ)": 1.75}, {"member": "e⁻ + Cu(OH)(iPr-amd) → Cu(iPr-amd)⁻ (rearranged) + OH (X = iPr-amd, N,N'-diisopropylacetamidinato)", "note": "Cu(iPr-amd)⁻ has 1 stretched or broken Cu–N bond (4.15 Å). So this value isn't comparable with an intact ion's.", "ωB97M-V": 2.37, "PBE0-D3(BJ)": 2.37, "r²SCAN-D4": 2.48, "B2GP-PLYP-D3(BJ)": 1.77}, {"member": "e⁻ + Cu(OH)(dmap) → Cu(dmap)⁻ + OH (X = dmap, 1-dimethylamino-2-propoxo)", "ωB97M-V": 2.91, "PBE0-D3(BJ)": 2.86, "r²SCAN-D4": 3.0, "B2GP-PLYP-D3(BJ)": 2.39}], "agreement": {"margin": 0.05, "all methods": {"on_each_member's_sign": {"agree": 7, "disagree": 0}, "on_each_pair's_order": {"agree": 19, "disagree": 0, "too_close_to_tell": 2}}, "PBE0-D3(BJ) against ωB97M-V": {"on_each_member's_sign": {"agree": 7, "disagree": 0}, "on_each_pair's_order": {"agree": 19, "disagree": 0, "too_close_to_tell": 2}, "mean_difference": -0.00571, "mean_absolute_difference_as_percent_of_the_mean_size": 0.5, "mean_absolute_difference_in_changes_between_members_as_percent_of_their_mean_size": 3.3}, "r²SCAN-D4 against ωB97M-V": {"on_each_member's_sign": {"agree": 7, "disagree": 0}, "on_each_pair's_order": {"agree": 20, "disagree": 0, "too_close_to_tell": 1}, "mean_difference": 0.184, "mean_absolute_difference_as_percent_of_the_mean_size": 8.8, "mean_absolute_difference_in_changes_between_members_as_percent_of_their_mean_size": 14.6}, "B2GP-PLYP-D3(BJ) against ωB97M-V": {"on_each_member's_sign": {"agree": 7, "disagree": 0}, "on_each_pair's_order": {"agree": 19, "disagree": 0, "too_close_to_tell": 2}, "mean_difference": -0.643, "mean_absolute_difference_as_percent_of_the_mean_size": 30.9, "mean_absolute_difference_in_changes_between_members_as_percent_of_their_mean_size": 13.2}, "CCSD(T) against ωB97M-V": {"on_each_member's_sign": {"agree": 4, "disagree": 0}, "on_each_pair's_order": {"agree": 6, "disagree": 0}, "mean_difference": -0.035, "mean_absolute_difference_as_percent_of_the_mean_size": 2.0, "mean_absolute_difference_in_changes_between_members_as_percent_of_their_mean_size": 4.9}}}]}